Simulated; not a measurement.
{"formula": "Lu2O3", "space_group": "C2/m", "property": "elastic stiffness", "method": {"name": "r²SCAN, from the stresses under strains of about 1% with the atoms relaxed, at 0 K", "program": "dft", "known_error": "In our tests of r²SCAN on semiconductors and insulators without moments, the bulk modulus was typically 6% from the measured one (167 crystals), and the shear modulus 4%, mostly too high (57)."}, "notes": ["The constants are the independent ones, in Voigt's notation, with x along a and y in the plane of a and b.", "The first three moduli are a polycrystal's, as Hill's means of Reuss's and Voigt's bounds, and they give the sound speeds and the Debye temperature. The hydrostatic bulk modulus is a single crystal's, in the limit of zero pressure. The minimum conductivity is Cahill's estimate of what vibrations alone would carry in the same solid fully disordered, at high temperature, and isn't the crystal's.", "An elastically stable crystal can still have unstable vibrations.", "The remaining notes are on the crystal's structure and ground state.", "The gap in r²SCAN is typically 20 to 30% too narrow, by our tests."], "caution": "The crystal's structure or ground state is in some doubt; see the notes after the results.", "structure": {"cell": {"a": 13.755, "b": 3.387, "c": 8.413, "beta": 100.39}, "sites": [["Lu", "4i", 0.1352, 0, 0.4867], ["Lu", "4i", 0.1914, 0, 0.1374], ["Lu", "4i", 0.4678, 0, 0.1853], ["O", "2a", 0, 0, 0], ["O", "4i", 0.0305, 0, 0.657], ["O", "4i", 0.292, 0, 0.3779], ["O", "4i", 0.3257, 0, 0.0323], ["O", "4i", 0.3727, 0, 0.7194]], "relaxed_in": "r²SCAN", "starting_structure": "a calculated one from the Materials Project"}, "values": {"bulk_modulus_GPa": 171, "shear_modulus_GPa": 77.4, "young_modulus_GPa": 202, "poisson_ratio": 0.3, "elastically_stable": true, "elastic_constants_GPa": {"C11": 229, "C12": 137, "C13": 107, "C22": 304, "C23": 99.4, "C33": 338, "C44": 44.7, "C55": 86.9, "C66": 108, "C15": 13.7, "C25": 18.3, "C35": -7.9, "C46": 10.6}, "density_g_per_cm3": 10.3, "hydrostatic_bulk_modulus_GPa": 169, "bulk_modulus_bounds_GPa": [169, 173], "shear_modulus_bounds_GPa": [71.7, 83.1], "universal_anisotropy_index": 0.81, "bulk_over_shear_modulus": 2.21, "young_moduli_along_x_y_z_GPa": [154, 216, 279], "linear_compressibilities_along_x_y_z_per_TPa": [2.7, 1.58, 1.63], "longitudinal_sound_speed_km_per_s": 5.16, "transverse_sound_speed_km_per_s": 2.74, "mean_sound_speed_km_per_s": 3.07, "debye_temperature_K": 390, "minimum_lattice_thermal_conductivity_W_per_m_K": 1.1}, "measured": ["Measured on Lu2O3 (Mn2O3 type, Ia-3): Debye temperature 376.1 K (polycrystal, 293 K, from elastic constants, 96% dense).", "Measured on Lu2O3 (Ia-3): Poisson's ratio 0.287 (293 K).", "Measured on Lu2O3 (Ia-3): Poisson's ratio 0.3 (ceramic).", "Measured on Lu2O3 (Ia-3): Young's modulus 178 GPa (ceramic).", "Measured on Lu2O3 (Ia-3): Young's modulus 200 GPa (ceramic).", "Measured on Lu2O3 (Ia-3): Young's modulus 204 GPa (powder, sonic resonance).", "Measured on Lu2O3 (Ia-3): bulk modulus 139 GPa (293 K).", "Measured on Lu2O3 (Ia-3): bulk modulus 161 GPa (powder, sonic resonance).", "Measured on Lu2O3 (bcc, Ia-3): density 9.42 g/cm³.", "Measured on Lu2O3 (Ia-3): density 9.4 g/cm³ (powder).", "Measured on Lu2O3 (Mn2O3 type, Ia-3): longitudinal speed of sound 5.073 km/s (polycrystal, 293 K, 96% dense, resonance).", "Measured on Lu2O3 (Mn2O3 type, Ia-3): shear modulus 69.31 GPa (polycrystal, 293 K, 96% dense, resonance).", "Measured on Lu2O3 (Mn2O3 type, Ia-3): transverse speed of sound 2.772 km/s (polycrystal, 293 K, 96% dense, resonance)."], "ground_state": {"method": "r²SCAN", "program": "dft", "energy_above_hull_meV_per_atom": 43, "magnetic_order": "none"}, "notes_on_the_results": {"notes": ["The remaining notes are on the crystal's structure and ground state.", "The crystal lies 43 meV per atom above another structure of this formula, a measured one (COD 1537844) in space group Ia-3."]}, "run_times": {"this_property": ["r²SCAN relaxation in a fixed cell for the elastic constants, 5 runs (15 atoms, 108 k-points): from 40 s (4 steps) to 88 s (2 steps) on 4 vCPUs, summing to 4.5 min.", "r²SCAN relaxation in a fixed cell for the elastic constants, 3 runs (15 atoms, 108 k-points): from 18 s to 43 s (both of those: 5 steps) on 16 vCPUs, summing to 97 s.", "r²SCAN relaxation in a fixed cell for the elastic constants (15 atoms, 108 k-points, 4 steps): 3 s on one H100 GPU.", "Together these used 44 vCPU-minutes and 3 s of an H100."]}}